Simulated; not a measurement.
{"formula": "TbBO3", "space_group": "Ama2", "property": "effective masses", "method": {"name": "r²SCAN without spin–orbit coupling or phonons, as the bare bands' conductivity masses, averaged over each edge's carriers at 300 K", "program": "Our DFT code and BoltzTraP2 26.3.1", "known_error": "We have no test with 4f electrons in the core, and in our tests against HSE06 with spin–orbit coupling, r²SCAN's mean masses were 8% off for the electrons of 12 semiconductors and 13% off for the holes of nine, which were mostly too light."}, "notes": ["A carrier's mass is the harmonic mean over directions.", "The distance to the next band is the least at one k-point, among the states within 0.1 eV of the edge.", "Real 4f levels, which are left out, can lie within the gap, and then take the place of a band edge.", "Coordinates of k are in the reciprocal axes of the conventional cell.", "The remaining notes are on the crystal's structure and ground state.", "Tb is calculated as trivalent, with its 4f electrons held in the core, so their moment and levels are left out. Its PAW file is pslibrary's, regenerated with an added f projector that was set by agreement with VASP.", "Tb's filled 4f level can really lie above the anions' bands, and narrow the gap greatly.", "The gap in r²SCAN is usually too narrow, unless a real 4f level lies inside it."], "caution": "The crystal's structure or ground state is in some doubt; see the notes after the results.", "values": {"electron_mass_mₑ": 0.54, "electron_masses_by_direction_mₑ": {"along b": 0.41, "along c": 0.6, "along a": 0.71}, "electron_density_of_states_mass_mₑ": 0.54, "effective_density_of_conduction_states_at_300_K_per_cm3": 1e+19, "conduction_bottom_at": "Γ", "distance_to_the_next_conduction_band_eV": 0.61, "hole_mass_mₑ": 1.8, "hole_masses_by_direction_mₑ": {"along a": 0.74, "along b": 3.7, "along c": 13}, "hole_density_of_states_mass_mₑ": 4.3, "effective_density_of_valence_states_at_300_K_per_cm3": 2.3e+20, "valence_top_at": "zone-boundary point k = (0, 1, 0)", "distance_to_the_next_valence_band_eV": 0.22}, "structure": {"cell": {"a": 8.525, "b": 6.473, "c": 4.331}, "sites": [["Tb", "4a", 0, 0, 0], ["B", "4b", 0.25, 0.1372, 0.4359], ["O", "4b", 0.25, 0.0736, 0.1354], ["O", "8c", 0.1045, 0.1699, 0.5688]], "relaxed_in": "r²SCAN", "starting_structure": "a calculated one from the Materials Project"}, "ground_state": {"method": "r²SCAN", "program": "our DFT code", "energy_above_hull_meV_per_atom": 90, "magnetic_order_without_4f_moments": "none"}, "notes_on_the_results": {"notes": ["The remaining notes are on the crystal's structure and ground state.", "The crystal lies 90 meV per atom above another structure of this formula, one built by analogy with a form of GdBO₃, in space group C2/c."]}, "run_times": {"this_property": ["Our DFT code, r²SCAN single point with band energies, 3 runs (10 atoms, 108 k-points): from 7 s (bands at 29 k-points) to 14 s (bands at 93 k-points) on 4 vCPUs (Intel Xeon), summing to 29 s.", "Our DFT code, r²SCAN single point with band energies, 4 runs (10 atoms, 108 k-points): from 8 s (bands at 249 k-points) to 11 s (bands at 294 k-points) on 16 vCPUs (Intel Xeon), summing to 39 s.", "BoltzTraP2, band interpolation and Boltzmann transport (10 atoms, 4 bands, 625 irreducible k-points): 52 s on 4 vCPUs (AMD EPYC).", "Together these used 16 vCPU-minutes."]}}